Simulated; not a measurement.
{"property": "binding of a point defect to a dislocation", "host": "Ge", "host_structure": "diamond-cubic", "dislocation": "90° Shockley partial", "burgers_vector": "1/6⟨112⟩, 2.32 Å long", "line": "⟨110⟩", "glide_plane": "{111}", "form": "glide set, with the single-period reconstruction, which in r²SCAN lies 0.05 eV/Å above the lowest form found", "defect": "Au in place of Ge", "series": ["Substitutes for Ge, and its vacancy, at the 90° Shockley partial (single period) in Ge, by defect", "Au in place of Ge at the dislocations of Ge, by dislocation", "Substitutional Au at the 90° Shockley partial (single period) in diamond-cubic elements, by host"], "definition": "The defect's energy in the perfect crystal less that at its best place found at the core, each over the same cell without it, so that a positive value means attraction. The defect is defined by the atoms added and removed, and may take any shape. The main value has the Fermi level at the middle of each method's own gap, and on each side the charge that HSE06 makes stable there, among those found. The cores' own bands keep their filling.", "cell": "A periodic cell of 576 atoms, 16.1 Å long along the line, has two straight dislocations of opposite sign, joined by a ribbon of intrinsic stacking fault. Each lies 20 Å from the nearest other, and the cell was strained to cancel its mean stress, except along the line. One dislocation takes the defect.", "method": "Plane-wave PAW DFT in our DFT code, at 0 K, with no vibrations or spin–orbit coupling. Every run has a cutoff of 330 eV (the middle of its fade, and below the program's default for many elements), with our DFT code's larger frozen core for Ge, and Gaussian smearing of 0.01 eV. r²SCAN relaxed the structures, at its own lattice. The values in HSE06 and a dielectric-dependent r²SCAN hybrid (5.6% exact exchange, which is 1/ε∞ in r²SCAN) are single points on those. Each supercell's energy follows our DFT code's search for lower electronic states, magnetic ones included. The reference is a perfect supercell of 576 atoms with the same length along the line. Forces are under 0.02 eV/Å, at the k-point (¼, ¼, ¼). Charged cells have Kumagai and Oba's correction, with r²SCAN's static permittivity (a mean of 17.7), and the two cells are aligned by the potential at the atoms farthest from the cores. A charge counts only where our own test finds its carriers bound to the defect, and not spread through the cell or along a core. A carrier that only a hybrid's own relaxation would trap is missed.", "search": "At the core the learned potential PET-MAD made 66 relaxations, from unlike sites and from random leaps. At each charge of the main search another learned potential relaxed 46 starts. DFT relaxed 14 structures: the lowest of those and some sites picked for their strain or bonding, and at other charges its own lowest and some with a bond opened. The perfect crystal was searched likewise, with 10 in DFT.", "known_errors": "This kind of calculation missed its small check against measurements. In Si, r²SCAN binds neutral O 44% and neutral B 90% more strongly than measured, and neutral Au 53% more weakly, though measurements average over sites. A weaker check of sites, mostly against images of nitride alloys, passed with 9 of 10: in eight cases in GaN, AlN and diamond (four from one experiment) r²SCAN puts the solute on the observed side of the core, as its size alone would, and in GaN it picks the dislocation that gathers more Al, but not the one that gathers more Mg. Binding energies in other hosts, and the charge levels, are unchecked. In 15 repeats, a cell with 1.8 times the atoms changed r²SCAN's binding by 0.025 eV (3%) on average, and by up to 0.08 eV (20%) for a charged dopant in GaAs. In 5, a longer line changed it by 0.016 eV (1%) on average. In 29 random cases, two searches from different seeds, one twice as wide and neither with exchanges of atoms, gave main values within 0.05 eV in 25. For a vacancy and an interstitial in SiC they differed by 0.6 and 0.7 eV (19 and 66%). In 6 cases the energy at some charge differed by over 0.1 eV, so the other charges and the levels are less sure. On 67 bindings in 14 semiconductors, r²SCAN in VASP differed by 0.024 eV (2%) on average, and at most by 0.18 eV (43%), for Cu in InP. That leaves out five in which VASP ended in another spin state, and those in which it gave no value. In 58 tests of r²SCAN, PBEsol and RPBE on small cells, these settings gave forces within 0.5% of those at 600 eV with the default cores.", "doubts": ["Some of these results are doubtful; see the notes after them."], "charge": {"at_the_core": -1, "in_the_perfect_crystal": -1}, "binding_energy_eV": {"r²SCAN": 1.29, "HSE06": 1.43, "dielectric-dependent r²SCAN hybrid": 1.35}, "agreement": "All find attraction. They span 0.14 eV, or 10% of their mean size.", "by_charge": {"+3": {"r²SCAN at the core": "leaves holes in a band", "r²SCAN in the perfect crystal": "leaves holes in a band"}, "+2": {"r²SCAN at the core": "not calculated", "r²SCAN in the perfect crystal": "4 Ge at 2.47–2.48 Å, 1.0 μB, and metastable, as freeing carriers to a band gains 0.11 eV"}, "+1": {"r²SCAN at the core": "4 Ge at 2.47–2.55 Å, 0.0 μB, but not stable while the clean core is neutral, so the core itself may hold these carriers", "r²SCAN in the perfect crystal": "4 Ge at 2.46–2.48 Å, 0.0 μB"}, "0": {"r²SCAN at the core": "4 Ge at 2.46–2.53 Å, 1.0 μB", "r²SCAN in the perfect crystal": "4 Ge at 2.46–2.47 Å, 1.0 μB", "binding_eV": {"r²SCAN": 1.26, "HSE06": 1.42}}, "−1": {"r²SCAN at the core": "4 Ge at 2.45–2.52 Å, 0.0 μB", "r²SCAN in the perfect crystal": "4 Ge at 2.45 Å, 0.0 μB", "binding_eV": {"r²SCAN": 1.29, "HSE06": 1.43}}, "−2": {"r²SCAN at the core": "not calculated", "r²SCAN in the perfect crystal": "4 Ge at 2.43–2.44 Å, 1.0 μB, and metastable, as freeing carriers to a band gains 0.09 eV"}, "−3": {"r²SCAN at the core": "not calculated", "r²SCAN in the perfect crystal": "4 Ge at 2.41 Å, 0.0 μB, and metastable, as freeing carriers to a band gains 0.33 eV"}}, "charge_levels": {"about": "Transitions between the charges that count, in eV above the perfect crystal's valence edge, so with no shallow, hydrogen-like ones. HSE06 has only the charges that r²SCAN makes stable, or nearly so, in or near its gap, at the core or in the crystal. The core's are given only within the window in which the clean core stays neutral, as judged by the clean array's bands and by opening a bond to trap two carriers.", "r²SCAN": {"crystal's_gap": 0.34, "in_the_perfect_crystal": {"+1/0": 0.05, "0/−1": 0.14}, "window": [0.02, 0.25], "at_the_core": {"0/−1": 0.1}, "binding_eV_with_the_Fermi_level_at_the_window's_ends": [1.22, 1.29]}, "HSE06": {"crystal's_gap": 0.77, "in_the_perfect_crystal": {"+1/0": 0.11, "0/−1": 0.22, "−1/−2": 0.61, "−2/−3": 0.77}, "window": [0.04, 0.61], "at_the_core": {"0/−1": 0.21}, "binding_eV_with_the_Fermi_level_at_the_window's_ends": [1.35, 1.43]}}, "by_place": {"about": "r²SCAN's binding at each unlike place that it relaxed, with the charge −1 there and in the perfect crystal.", "columns": ["x from the core's middle (Å)", "y", "the clean site's volume (% over the crystal's)", "nearest atoms", "binding (eV)"], "rows": [[1.3, -0.6, -0.6, "4 Ge at 2.45–2.52 Å", 1.29], [-0.9, -0.6, 0.8, "4 Ge at 2.45–2.52 Å", 1.23], [-2.1, 0.3, 1.7, "4 Ge at 2.45–2.52 Å", 0.93], [2.5, 0.3, 1.3, "4 Ge at 2.45–2.53 Å", 0.9], [0.7, 3.4, 7.0, "4 Ge at 2.49–2.51 Å", 0.67], [10.1, 9.4, 0.1, "4 Ge at 2.45 Å", 0.13, "between the dislocations"], [-0.4, -4.0, -6.1, "4 Ge at 2.41–2.46 Å", 0.0]]}, "structures_in_r²SCAN": {"about": "Of the main states. Atoms are given in Å from the guest, with z along the line, and at the core y normal to {111}. The crystal's nearest neighbours are 2.46 Å apart. A Löwdin charge depends on its basis, and suits only a comparison of the two places.", "clean_core": {"period_ang": 4.02, "in_8.03_ang_of_line": {"rings_of_3_4_5_or_7_atoms": {"5": 2, "7": 6}, "atoms_without_their_four_usual_neighbours": {}}, "shortest_and_longest_bonds_ang": {"Ge–Ge": [2.4, 2.56]}, "least_and_greatest_bond_angle_deg": [96, 134]}, "at_the_core": {"ang_from_the_core's_middle": 1.5, "side": "the extra half-plane's (compressed)", "clean_site's_Voronoi_volume_percent_over_the_crystal's": -0.6, "clean_site's_neighbours": {"Ge": 4}, "electron's_potential_energy_at_the_clean_site_over_the_far_atoms'_eV": 0.05, "nearest_atoms": "4 Ge at 2.45–2.52 Å", "ang_off_its_site": 0.11, "host_atoms_that_moved_over_0.3_bonds": 0, "Lowdin_charge_e": 0.69, "moment_added_to_the_cell_muB": 0.0, "charge_correction_eV": 0.04, "atoms": ["Au 0.00 0.00 0.00", "Ge 0.92 1.06 2.01", "Ge 0.42 -2.39 -0.55", "Ge 1.26 0.86 -1.97", "Ge -2.21 -0.16 1.20", "Ge -3.21 0.84 -0.82", "Ge -2.24 -0.11 -2.95", "Ge 3.33 0.14 1.73", "Ge 1.55 -3.19 1.49", "Ge -1.74 -3.40 -0.61", "Ge 0.14 -0.08 -3.90", "Ge 0.71 3.47 1.66", "Ge -2.78 -2.52 1.39", "Ge 0.03 -0.04 4.10", "Ge 0.77 3.29 -2.40", "Ge -0.53 4.11 -0.44", "Ge 3.58 0.13 -2.30", "Ge 0.49 -2.41 3.58", "Ge 1.63 -3.30 -2.44"]}, "in_the_perfect_crystal": {"nearest_atoms": "4 Ge at 2.45 Å", "ang_off_its_site": 0.02, "host_atoms_that_moved_over_0.3_bonds": 0, "Lowdin_charge_e": 0.72, "moment_added_to_the_cell_muB": 0.0, "charge_correction_eV": 0.05, "atoms": ["Au 0.00 0.00 0.00", "Ge -2.24 -0.98 0.00", "Ge 0.19 2.44 0.00", "Ge 1.07 -0.75 -2.07", "Ge 1.07 -0.75 2.08", "Ge -1.08 3.24 1.97", "Ge -1.08 3.24 -1.97", "Ge -3.41 -0.06 -1.97", "Ge -3.42 -0.06 1.97", "Ge 1.15 -3.22 -2.01", "Ge 1.15 -3.22 2.02", "Ge 3.42 -0.01 2.02", "Ge 3.42 0.00 -2.02", "Ge 0.02 -0.01 -4.11", "Ge 0.02 -0.01 4.11", "Ge -2.37 -3.39 0.00", "Ge 2.41 3.36 0.00"]}}, "notes_on_the_results": {"doubts": ["Our DFT code warned of gap_may_close in HSE06 and the dielectric-dependent r²SCAN hybrid."]}, "run_times": ["r²SCAN relaxation of the host alone in the dipole's cell, with a search for lower electronic states, in our DFT code (576 atoms): 386 s on 32 vCPUs (AMD EPYC).", "a search of a defect's sites and shapes, with the learned potential PET-MAD, 2 runs (576 atoms): 225 to 275 s each on 16 vCPUs (AMD EPYC).", "r²SCAN relaxation of the defect in the dipole's cell, with a search for lower electronic states, in our DFT code, 14 runs (576 atoms): 37 to 60 s each on one H100.", "relaxations with a learned potential, and not DFT, 11 runs (576 atoms): 3 to 9 s each on one shared H100.", "HSE06 single point of the defect in the dipole's cell, with a search for lower electronic states, in our DFT code, 3 runs (576 atoms): 57 to 95 s each on one H100.", "HSE06 single point of the host alone in the dipole's cell, with a search for lower electronic states, in our DFT code (576 atoms): 48 s on one H200.", "r²SCAN relaxation of carriers that the clean core traps, in the dipole's cell, with a search for lower electronic states, in our DFT code, 2 runs (576 atoms): 402 to 1,248 s each on 32 vCPUs (AMD EPYC).", "dielectric-dependent r²SCAN hybrid single point of the defect in the dipole's cell, with a search for lower electronic states, in our DFT code (576 atoms): 70 s on one H100.", "dielectric-dependent r²SCAN hybrid single point of the host alone in the dipole's cell, with a search for lower electronic states, in our DFT code (576 atoms): 57 s on one H200.", "r²SCAN relaxation of the host alone in the perfect supercell, with a search for lower electronic states, in our DFT code (576 atoms): 359 s on 32 vCPUs (AMD EPYC).", "r²SCAN relaxation of the defect in the perfect supercell, with a search for lower electronic states, in our DFT code, 10 runs (576 atoms): 40 to 58 s each on one H100.", "HSE06 single point of the defect in the perfect supercell, with a search for lower electronic states, in our DFT code, 6 runs (576 atoms): 57 to 80 s each on one H100.", "HSE06 single point of the host alone in the perfect supercell, with a search for lower electronic states, in our DFT code (576 atoms): 46 s on one H200.", "dielectric-dependent r²SCAN hybrid single point of the defect in the perfect supercell, with a search for lower electronic states, in our DFT code (576 atoms): 69 s on one H100.", "dielectric-dependent r²SCAN hybrid single point of the host alone in the perfect supercell, with a search for lower electronic states, in our DFT code (576 atoms): 62 s on one H200."]}